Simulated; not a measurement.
{"formula": "Tl5U2Br12", "space_group": "C2/m", "property": "electric field gradients and quadrupole couplings", "method": {"name": "r²SCAN+U (U = 1 eV on uranium)", "program": "dft", "known_error": "In our tests on 74 crystals, none a known magnet or with a U, 83 quadrupole couplings lay typically 10% from the measured ones, but small ones can be far off, and in four salts with nearly degenerate d orbitals Fe's Mössbauer splittings were mostly 1.6 to 3 times too large."}, "notes": ["The gradients are for atoms at rest. Vzz is the tensor's principal value of largest size. A coupling is the size of eQVzz/h, for the isotope's tabulated quadrupole moment Q (Stone, IAEA, INDC(NDS)-0833, 2021). A site's number counts its element's sites in the structure's order.", "Spin–orbit coupling is left out, which can move the gradients at and beside Tl and U. In our tests it moved some heavy elements' by next to nothing, and Bi's in Bi₂Se₃ by over half.", "We haven't compared a gradient at Tl1, Tl2 and Tl3 with measurement, so the known error doesn't cover it.", "The remaining notes are on the crystal's structure and ground state.", "The ground state's moments on uranium are the spins alone, without the orbital moments that spin–orbit coupling brings. The real moments on uranium, and their order, may be quite different, or they may vanish.", "r²SCAN+U can choose the wrong magnetic order, or give one to a crystal that really has none."], "caution": "Some of these results are doubtful; see the notes after them.", "structure": {"cell": {"a": 18.225, "b": 8.595, "c": 10.523, "beta": 110.46}, "sites": [["Tl", "2a", 0, 0, 0], ["Tl", "4i", 0.2791, 0, 0.1202], ["Tl", "4i", 0.3205, 0, 0.7262], ["U", "4h", 0, 0.2527, 0.5], ["Br", "4i", 0.0148, 0, 0.6912], ["Br", "4i", 0.4892, 0, 0.3035], ["Br", "8j", 0.1416, 0.2563, 0.0455], ["Br", "8j", 0.1606, 0.2593, 0.5692]], "relaxed_in": "r²SCAN+U (U = 1 eV on uranium)", "starting_structure": "a calculated one from the Alexandria database"}, "values": {"sites": {"Tl1": {"Vzz_1e21_V_per_m2": 14.1, "asymmetry": 0.36}, "Tl2": {"Vzz_1e21_V_per_m2": 10.5, "asymmetry": 0.01}, "Tl3": {"Vzz_1e21_V_per_m2": 18.3, "asymmetry": 0.33}, "U": {"Vzz_1e21_V_per_m2": null}, "Br1": {"Vzz_1e21_V_per_m2": -14.3, "asymmetry": 0.09, "Vzz_axis": "at 87° to its shortest bond (to U)", "isotope": "79Br", "quadrupole_coupling_size_MHz": 106, "highest_NQR_line_MHz": 53.3}, "Br2": {"Vzz_1e21_V_per_m2": -10.6, "asymmetry": 0.26, "isotope": "79Br", "quadrupole_coupling_size_MHz": 79.3, "highest_NQR_line_MHz": 40.1}, "Br3": {"Vzz_1e21_V_per_m2": 5.53, "asymmetry": 0.96, "isotope": "79Br", "quadrupole_coupling_size_MHz": 41.3, "highest_NQR_line_MHz": 23.6}, "Br4": {"Vzz_1e21_V_per_m2": 5.82, "asymmetry": 0.37, "Vzz_axis": "towards a neighbouring U", "isotope": "79Br", "quadrupole_coupling_size_MHz": 43.4, "highest_NQR_line_MHz": 22.2}}}, "ground_state": {"method": "r²SCAN+U", "program": "dft", "energy_above_hull_meV_per_atom": 98, "magnetic_order": "ferromagnetic", "kind_of_order_is_decided_in_this_method": false}, "notes_on_the_results": {"notes": ["In 10²¹ V/m², Vzz comes out as −23.5 (asymmetry 0.34) at U. That isn't given as a value, since the f shell may be partly filled, and this calculation can't be relied on for which of its orbitals are filled.", "By Löwdin's projections, Br1's p orbital along the axis of Vzz holds 1.85 electrons, and the two across it 1.70 each on average; Br2's p orbital along the axis of Vzz holds 1.81 electrons, and the two across it 1.72 each on average; Br4's p orbital along the axis of Vzz holds 1.70 electrons, and the two across it 1.80 each on average. These counts move charge from anions to cations, so they compare only between sites with like neighbours, and to about 0.03 electron. In our tests an imbalance of under 0.2 electron followed the gradient poorly.", "At Tl1, Tl2 and Tl3, a coarser mesh of k-points may change the gradient by up to a quarter, or by 0.04 × 10²¹ V/m² where it is small.", "The gradients are those of the magnetic state, whose order, uneven filling of the orbitals or slight distortion can give a site a gradient or an asymmetry that the structure's symmetry forbids. Where it makes a site's atoms differ, the largest is given. Vzz runs from −14.3 to −13.5 at Br1 and from −10.6 to −9.6 at Br2. An NQR line leaves out the hyperfine field of that order, which would split it.", "Where the asymmetry is near 1, Vzz's sign and axis say little.", "The remaining notes are on the crystal's structure and ground state.", "The magnetic order is undecided, since the lowest states are too close to rank with confidence.", "An order of the f orbitals shifts atoms by up to 0.02 Å, which is averaged out in the structure that is given.", "The electrons with a U may settle in several states, and this is the lowest that a search found in this cell.", "The crystal comes out as a metal with its U, which suits insulators: a U favours moments, and an order of charges or orbitals that would open a gap can be missed."]}, "run_times": {"this_property": ["r²SCAN+U single point with electric field gradients, 2 runs (19 atoms, spin-polarised): 3.5 min (120 k-points) and 5.9 min (240 k-points) on 16 vCPUs (Intel Xeon).", "r²SCAN+U single point (19 atoms, 120 k-points, spin-polarised): 3.7 min on 16 vCPUs (Intel Xeon).", "Together these used 3.5 vCPU-hours."]}}